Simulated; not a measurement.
{"formula": "Sc6WO12", "space_group": "R-3", "property": "pair of antisites", "of": {"defect": "Sc and W on each other's sites", "charge": 0}, "method": {"name": "r²SCAN supercell, relaxed in a fixed cell", "program": "dft", "known_error": "It wasn't checked against measurement; in seven tests a larger cell changed it by up to 0.34 eV, and may change it by more where the two atoms aren't neighbours or leave their sites."}, "notes": ["Two nearby atoms of unlike elements, from among Sc and W, were exchanged in a supercell of 114 atoms that repeats every 11.1 Å, and all atoms were relaxed in the fixed cell.", "Only the neutral defect was calculated, though in a crystal with a gap a charged one may cost less.", "The values leave out spin–orbit coupling.", "The remaining notes are on the crystal's structure and ground state.", "In a wide-gap oxide of Ti, V, Nb, Ta, Mo or W, the gap in r²SCAN is typically 0 to 15% below the measured edge of absorption, by our tests."], "structure": {"cell": {"a": 9.242, "c": 8.728}, "sites": [["Sc", "18f", 0.0331, 0.2498, 0.639], ["W", "3a", 0, 0, 0], ["O", "18f", 0.0243, 0.1847, 0.8796], ["O", "18f", 0.0242, 0.2169, 0.3945]], "relaxed_in": "r²SCAN", "starting_structure": "a calculated one from the Materials Cloud three-dimensional crystals database, as copied in the data set Massive Atomic Diversity"}, "values": {"energy_to_exchange_two_nearby_atoms_eV": 1.7}, "ground_state": {"method": "r²SCAN", "program": "dft", "energy_above_hull_meV_per_atom": 0, "magnetic_order": "none"}, "notes_on_the_results": {"notes": ["The cheapest pair is Sc–W (3.45 Å), whose exchange takes 1.70 eV.", "The mean distance to the atoms that were nearest to each site goes from 2.13 to 1.99 Å with W on Sc's site and from 1.92 to 2.10 Å with Sc on W's site. The distances that shorten by 0.4 Å or more, to under 3.6 Å, are 1 O–W from 2.70 to 2.10 Å, 1 O–O from 3.67 to 3.17 Å and 1 O–O from 4.00 to 3.54 Å.", "The crystal's gap in r²SCAN is 3.63 eV, and the swap leaves 4.0 empty states in it, about 3.2 eV above the valence band.", "A learned potential (PET-OMat) gave DFT its first guesses, and found no other low minimum by pushing the atoms around this pair, leaving aside any in which it goes back. Also relaxed: Sc–W (3.83 Å), 0.07 eV higher."]}, "run_times": {"this_property": ["The learned potential PET-OMat, relaxations of a supercell with an antisite pair (114 atoms, 2 defect positions): 97 s on 16 vCPUs (Intel Xeon).", "r²SCAN relaxation in a fixed cell, 3 runs (114 atoms, 4 k-points): from 2.7 min (7 steps) to 5.3 min (6 steps) on 16 vCPUs (AMD EPYC), summing to 12 min.", "r²SCAN single point, 6 runs (114 atoms): from 54 s (12 k-points) to 3.2 min (4 k-points, spin-polarised) on 16 vCPUs (AMD EPYC), summing to 12 min.", "r²SCAN single point, 2 runs (19 atoms): 5 s (24 k-points) and 10 s (72 k-points) on 4 vCPUs (AMD EPYC).", "Together these used 7.0 vCPU-hours.", "Its runs, timed or not, include those on the perfect crystal."]}}